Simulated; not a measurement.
{"property": "migration barrier of a dopant or an impurity", "host": "Si", "host_structure": "diamond-cubic", "guest": "Ru", "defect": "interstitial Ru", "charge": 0, "unpaired_electrons": 2, "choice_of_charge": "A rough first look in r²SCAN tried the charges +2, +1 and 0. This one was taken as the lowest of those over part of the gap. It needn't be the stable one at a given Fermi level.", "definition": "The highest point of the lowest path that was found on which the guest can travel without end in at least one direction, counted from the defect's lowest form (a form is a relaxed local minimum), at a fixed charge and spin. As for diffusion in equilibrium, the path needn't pass through that form, though a guest that starts there has to get out of it first. The guest may take a host atom's site while that atom stays beside it (within 3.3 Å for the lowest form, unless the path has a lower one, and about 4.7 Å on the way, or 0.3 Å more in the larger cell). It leaves out the energy to form the defect, and any trapping at others.", "method": "Plane-wave PAW DFT in our DFT code, on the host's r²SCAN lattice, with the supercell fixed and all atoms free. Forms were relaxed from many starts and joined by climbing-image elastic bands, in r²SCAN at 420 eV, in 64 sites with 2×2×2 k-points. The search then went on from its low forms and hops in 216 sites with one mean-value k-point. In all it took 89 relaxations and 46 bands in r²SCAN. r²SCAN's barrier is from single points on the deciding structures, at 520 eV with 2×2×2 k-points. HSE06's adds to each of those the change from r²SCAN to HSE06 in the 64-site cell, where both relaxed the forms and the bands. HSE06 had no search of its own. The number of unpaired electrons was held, and a path on which it changes could be lower. There is no zero-point, thermal, spin–orbit or added dispersion term.", "known_errors": "Against measured barriers of interstitials, r²SCAN missed 13 in covalent semiconductors, mostly silicon, by 0.11 eV on average (at worst 0.75 too low); 5 of H, Li and He in TiO₂, SnO₂ and In₂O₃ by 0.42 eV on average (at worst 1.15 too low); and 10 loosely measured ones, most in nitrides, by 0.43 eV on average (at worst 1.15 too low). HSE06 did about as well. None was of a halogen or in HfO₂, ZrO₂ or Al₂O₃, and a measured barrier can include trapping or be along a harder direction. The search can miss a lower form or path. A second one, with other random starts and twice the effort, moved 3 of 97 barriers by over 0.1 eV. VASP, on the same structures, came within 0.02 eV of 18 r²SCAN barriers of closed-shell defects in hosts with a gap, on average, and 0.11 at worst.", "doubts": ["Some of these results are doubtful; see the notes after them."], "migration_barrier_eV": {"r2SCAN": 1.1, "HSE06": 1.07}, "r2SCAN_barrier_is_for_travel": "in all three dimensions", "directions": {"about": "These are r²SCAN's as relaxed, and those by extent count from form A. Directions and planes are in the conventional cell, and stand for their equivalents, which together may span more dimensions than one path does. All but the lowest had a lighter search, and so are upper bounds.", "r2SCAN_barriers_by_extent_of_travel_eV": {"in all three dimensions": 1.07}}, "path": {"about": "Structures and energies here are r²SCAN's as relaxed, before the final single points, and energies count from form A. A letter stands for all of a form's copies by symmetry, and a hop may be taken either way. Up to five of the lowest forms are listed, with those on the path. Other atoms than those named may lie well off their sites.", "forms": {"A": {"r2SCAN_energy_eV": 0.0, "is": "Ru between the sites. Nearest to the guest are 4 Si at 2.43 to 2.45 Å and 6 Si at 2.71 to 2.73 Å."}, "B": {"r2SCAN_energy_eV": 0.97, "is": "Ru between the sites. Nearest to the guest are 6 Si at 2.36 to 2.42 Å."}}, "hops": [{"hop": 1, "between": ["A", "B"], "largest_moves": "Ru by 1.2 Å", "r2SCAN_energies_along_it_eV": [0.0, 0.26, 0.91, 1.07, 0.97], "is_the_highest": true, "its_moments_or_occupations_change_on_the_way": true}], "a_sequence_of_hops_that_repeats": [1, 1], "at_the_highest_saddle": "Nearest to the guest are 6 Si at 2.36 to 2.41 Å.", "in_HSE06": "Its value is from another path than this one, which comes close in r²SCAN."}, "other_spins_with_energies_over_this_lowest_form": [{"unpaired_electrons": 0, "is_a_closed_shell": true, "lowest_form_eV": {"r2SCAN_in_the_smaller_cell": 0.35}, "top_of_its_path_eV": {"r2SCAN_in_the_smaller_cell": 1.11}}], "r2SCAN_as_relaxed_by_sites_in_the_supercell_eV": {"64": 1.06, "216": 1.07, "64, for the larger cell's form and saddle": 1.06}, "structures": {"about": "The cells are the host's r²SCAN ones. The atoms are those within 4.5 Å of the guest, in Å from it, as r²SCAN relaxed them. The saddle needn't lie beside the lowest form.", "space_group": "Fd-3m (227)", "conventional_cell_ang": [[5.444, 0.0, 0.0], [0.0, 5.444, 0.0], [0.0, 0.0, 5.444]], "supercell_ang": [[0.0, -16.332, 0.0], [-16.332, 0.0, 0.0], [0.0, 0.0, -16.332]], "lowest_form": ["Ru 0.00 0.00 0.00", "Si -1.40 1.41 -1.41", "Si 1.42 -1.42 -1.40", "Si 1.42 1.40 1.42", "Si -1.40 -1.42 1.42", "Si -2.71 0.00 0.01", "Si 0.01 0.00 -2.72", "Si 0.01 2.72 0.00", "Si 0.01 -2.73 0.00", "Si 0.00 0.00 2.73", "Si 2.73 0.00 0.00", "Si -4.06 -1.37 -1.36", "Si -4.06 1.36 1.37", "Si -1.36 -1.37 -4.07"], "highest_saddle": ["Ru 0.00 0.00 0.00", "Si -0.86 0.82 2.04", "Si -0.88 -2.04 -0.80", "Si 0.54 -0.51 -2.25", "Si 2.05 0.87 -0.83", "Si 0.55 2.27 0.52", "Si -2.29 -0.55 0.54", "Si 1.85 -1.86 1.87", "Si 3.31 -0.53 0.55", "Si 0.53 -3.31 0.56", "Si 0.53 -0.54 3.33", "Si -0.84 0.84 -3.58", "Si -0.84 3.59 -0.83", "Si -2.19 2.19 -2.17", "Si -3.59 0.84 -0.83", "Si 1.90 -1.91 -3.53", "Si 1.90 3.55 1.92", "Si -3.56 -1.91 1.93"]}, "notes_on_the_results": {"doubts": ["By the program's test, r²SCAN's top is a crossing of two electronic states, and not a smooth saddle."]}, "warnings_in_any_run_including_those_set_aside": {"cutoff_below_recommended": "The cutoff of 420 eV is below the recommended 500 eV.", "changed_orbitals": "An atom's p, d or f electrons moved to other orbitals or atoms between two SCF runs.", "neb_electronic_states": "The barrier may be based on energies from two different electronic states.", "neb_end_point": "The last end point has a residual force of 0.0706 eV/Å, so the barrier from this end point is underestimated.", "band_order_not_read": "Two electronic states cross at the path's highest point.", "barrier_in_doubt": "The barrier may be inaccurate."}, "run_times": ["a first look at one charge, with several r²SCAN relaxations side by side, in our DFT code (65 atoms): 310 s on 16 vCPUs (AMD EPYC).", "a stretch of the search, which is many r²SCAN relaxations and elastic bands, in our DFT code, 7 runs (65 to 217 atoms): 1,178 to 6,796 s each on 16 vCPUs (AMD EPYC).", "r²SCAN single point, in our DFT code, 6 runs (65 atoms): 16 to 35 s each on 16 vCPUs (AMD EPYC).", "r²SCAN single point, at the higher cutoff and on the finer mesh, in our DFT code, 4 runs (217 atoms): 336 to 604 s each on 16 vCPUs (AMD EPYC).", "relaxations in r²SCAN and then in HSE06, in our DFT code (65 atoms): 313 s on 16 vCPUs (AMD EPYC).", "elastic bands in r²SCAN and then in HSE06, with their ends' relaxations, in our DFT code, 3 runs (65 atoms): 1,019 to 2,230 s each on 16 vCPUs (AMD EPYC).", "elastic bands in r²SCAN and then in HSE06, with their ends' relaxations, in our DFT code, 3 runs (65 atoms): 1,194 to 2,644 s each on 32 vCPUs (AMD EPYC).", "HSE06 single point, in our DFT code (65 atoms): 238 s on 16 vCPUs (AMD EPYC)."]}